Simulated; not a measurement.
{"formula": "Tl2P2S6", "space_group": "Immm", "property": "Bader charges", "method": {"name": "r²SCAN, with Bader's analysis of the density", "program": "our DFT code", "known_error": "In our tests on over 100 crystals, our DFT code's and VASP's mean charges of an element differed by 0.01 e in the median, and by about 0.3 e at most, in perchlorates, where our DFT code's match a calculation with all the electrons."}, "notes": ["Sites are numbered by element in the order of the structure's list, and are given only where an element's atoms differ by 0.05 e or more.", "A Bader charge is not an oxidation state: in a salt it's usually smaller, and in an alloy it also counts how the atoms share the space.", "Our own script averages the atoms' charges, and gives any maximum of the density on a bond between two like atoms of a non-metal or metalloid to those atoms.", "The values leave out spin–orbit coupling.", "The remaining notes are on the crystal's structure and ground state.", "The gap in r²SCAN is typically 20 to 30% too narrow, by our tests."], "values": {"mean_charges_e": {"Tl": 0.69, "P": 1.74, "S": -0.81}, "charges_of_unlike_sites_e": {"S1": -0.61, "S2": -0.91}, "mean_basin_volumes_Å3": {"Tl": 30.4, "P": 10.0, "S": 29.2}}, "structure": {"cell": {"a": 6.982, "b": 8.075, "c": 9.08}, "sites": [["Tl", "4g", 0, 0.2592, 0], ["P", "4i", 0, 0, 0.3374], ["S", "4h", 0, 0.1927, 0.5], ["S", "8m", 0.2406, 0, 0.2227]], "relaxed_in": "r²SCAN", "starting_structure": "a measured one from the Crystallography Open Database"}, "ground_state": {"method": "r²SCAN", "program": "our DFT code", "energy_above_hull_meV_per_atom": 0, "magnetic_order": "none"}, "run_times": {"this_property": ["Our DFT code, r²SCAN single point with Bader charges (10 atoms, 144 k-points): 15 s on 4 vCPUs (AMD EPYC)."]}}